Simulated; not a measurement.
{"formula": "AgAu7Ga2Sn2", "space_group": "I4/mmm", "property": "Mössbauer parameters", "of": {"nucleus": "119Sn"}, "method": {"name": "r²SCAN", "program": "dft", "known_error": "In our tests its isomer shifts missed 27 measured ones by 0.12 mm/s on average, and its splittings were typically a quarter off, and too large for tin(II)."}, "notes": ["The parameters are for atoms at rest. Velocities are for the γ ray of 23.87 keV. The splitting has the sign of eQVzz, for the excited level's tabulated quadrupole moment Q of −132 mb (Stone, IAEA, INDC(NDS)-0833, 2021).", "The isomer shift is against CaSnO₃ or SnO₂, from the density at the nucleus by a straight line that is fitted to the measured shifts of 27 sites. How well it ranks similar crystals hasn't been tested.", "Spin–orbit coupling is left out, which can move the gradients at and beside Au and Sn. In our tests it moved some heavy elements' by next to nothing, and Bi's in Bi₂Se₃ by over half."], "values": {"sites": {"Sn": {"isomer_shift_mm_per_s": 2.47, "quadrupole_splitting_mm_per_s": 0.06, "Vzz_1e21_V_per_m2": -0.71, "asymmetry": 0.39, "Vzz_axis": "along c (towards a neighbouring Au)"}}}, "structure": {"cell": {"a": 3.961, "c": 32.456}, "sites": [["Ag", "2a", 0, 0, 0], ["Au", "2b", 0, 0, 0.5], ["Au", "4e", 0, 0, 0.301], ["Au", "8g", 0, 0.5, 0.0694], ["Ga", "4e", 0, 0, 0.3775], ["Sn", "4e", 0, 0, 0.2138]], "relaxed_in": "r²SCAN", "starting_structure": "a calculated one from the Alexandria database"}, "ground_state": {"method": "r²SCAN", "program": "dft", "energy_above_hull_meV_per_atom": 67, "magnetic_order": "none"}, "notes_on_the_results": {"notes": ["At Sn, a coarser mesh of k-points changes the quadrupole splitting by 0.01 mm/s.", "By Löwdin's projections, Sn's valence shell holds 1.72 s and 2.47 p electrons, of which the p orbital along the axis of Vzz holds 0.82 electrons, and the two across it 0.82 each on average. These counts move charge from anions to cations, so they compare only between sites with like neighbours, and to about 0.03 electron. In our tests an imbalance of under 0.2 electron followed the gradient poorly. In a few test crystals an s electron was worth about +3.6 mm/s of shift, and a p electron −0.4.", "The remaining notes are on the crystal's structure and ground state.", "The crystal's relaxation began in space group C2/m with 12 atoms in the primitive cell, and ended within 0.03 Å of the higher symmetry of space group I4/mmm."]}, "run_times": {"this_property": ["r²SCAN single point with electric field gradients, 2 runs (12 atoms): 27 s (405 k-points) and 49 s (756 k-points) on 16 vCPUs (Intel Xeon).", "r²SCAN single point (12 atoms, 405 k-points): 52 s on 16 vCPUs (Intel Xeon).", "Together these used 34 vCPU-minutes."]}}